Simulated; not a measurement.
{"formula": "Ni2CoAl", "space_group": "I4/mmm", "property": "plasma frequency and Fermi velocity", "method": {"name": "r²SCAN", "program": "The DFT code and BoltzTraP2 26.3.1", "known_error": "In our tests on 28 metals, its plasma frequencies missed the measured ones by 13% in the median and were mostly too high, most of all in the magnets Fe and FeSn, at 1.7 and 2.6 times the measured."}, "notes": ["BoltzTraP2 interpolated the bands from 380 irreducible k-points. The sums over the Fermi surface are at 300 K, without spin–orbit coupling. The plasma frequency is Drude's, unscreened. All electrons are taken to have one mean free path λ, which isn't calculated. Correlations that make electrons heavier are left out.", "These are the figures of the magnetic order that is given, and can change much with that order.", "The remaining notes are on the crystal's structure and ground state.", "r²SCAN puts the magnetic metals Cr, Fe and Co too low in energy beside many of their compounds, so one that has been made can seem unstable, most of all where that element is among its competing phases.", "r²SCAN can give a metal moments that are too large, or that the real one lacks, and can choose the wrong order."], "structure": {"cell": {"a": 3.589, "c": 6.927}, "sites": [["Ni", "4d", 0, 0.5, 0.25], ["Co", "2a", 0, 0, 0], ["Al", "2b", 0, 0, 0.5]], "relaxed_in": "r²SCAN", "starting_structure": "a calculated one from the Alexandria database"}, "values": {"plasma_frequency_eV": 5.28, "rms_fermi_velocity_1e5_m_per_s": 5.52, "resistivity_times_mean_free_path_1e-16_ohm_m2": 11.3, "lowest_plasma_frequency_eV": 4.85, "highest_plasma_frequency_eV": 6.05, "resistivity_times_mean_free_path_along_best_axis_1e-16_ohm_m2": 9.91, "resistivity_times_mean_free_path_along_worst_axis_1e-16_ohm_m2": 12.2, "spin_polarisation_of_current_percent": 69}, "ground_state": {"method": "r²SCAN", "program": "dft", "energy_above_hull_meV_per_atom": 80, "magnetic_order": "ferromagnetic"}, "notes_on_the_results": {"notes": ["The plasma frequency is 4.85 eV in the ab plane and 6.05 along c, with a root mean square of 5.28.", "The resistivity times λ is 12.2 × 10⁻¹⁶ Ω m² in the ab plane and 9.91 along c, with a harmonic mean of 11.3.", "The mean plasma frequency is 4.85 eV for the majority spin and 2.08 eV for the minority spin, which add in squares. In these sums the two spins have 0.15 and 0.24 states per eV and atom, with root-mean-square velocities of 8.15 and 2.78 × 10⁵ m/s. With one relaxation time, the current's spin polarisation is 69%, in favour of the majority spin."]}, "run_times": {"this_property": ["r²SCAN single point with band energies (4 atoms, 4,800 k-points, bands at 153 k-points, spin-polarised): 46 s on 4 vCPUs (Intel Xeon).", "r²SCAN single point with band energies, 2 runs (4 atoms, 4,800 k-points, spin-polarised): 11 s (bands at 320 k-points) and 38 s (bands at 380 k-points) on 16 vCPUs (Intel Xeon).", "BoltzTraP2, band interpolation and Boltzmann transport, 2 runs (4 atoms, 8 bands): 18 s (380 irreducible k-points) and 19 s (153 irreducible k-points) on 4 vCPUs (AMD EPYC).", "Together these used 19 vCPU-minutes."]}}